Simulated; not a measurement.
{"material": "amorphous Hf₄₃Al₃₁Y₁₅La₁₁ oxynitride with 24% N", "family": "amorphous high-κ oxides", "design": {"base": "Hf", "second": "Y", "second_percent": 15, "third": "Al", "third_percent": 31, "fourth": "La", "fourth_percent": 11, "nitrogen": 24}, "nominal_atomic_percent": {"Al": 12.25, "Hf": 16.99, "La": 4.35, "N": 14.52, "O": 45.98, "Y": 5.93}, "method": "One cell of this glass, which learned potentials quenched from the melt and DFT then relaxed. One cell's values scatter about the glass's. Springs kept the hot anions from pairing. So fast a quench leaves more disorder than a real glass has, and the composition may really crystallise or unmix. VASP then calculated the cells in r²SCAN+rVV10 at one k-point, without spin. A cell counts as relaxed if no force is over 0.15 eV/Å. A learned potential proposes how the ions follow a strain or a field, and directions in which it slides are pinned. That can leave one cell's modulus a fifth too high. The moduli are Voigt's averages, an upper bound. Neighbours are counted within 1.32 times the cation's usual distance to its three nearest anions, and their means are over the cations. The mean bond length averages each kind of bond's median. The formation energy is from the elements' crystals and molecules, whose runs had their own cutoff and k-meshes, with no correction. The electrons' responses are plain r²SCAN's. The spectrum is of independent electrons on a finer mesh, with the empty bands raised by HSE06's shift. Tauc's line is fitted where α is 30,000 to 200,000 per cm, and no gap is given where it ends well below the cells' lowest transitions. The index is at 633 nm, from ε∞ in a finite field, with that spectrum's dispersion.", "check_against_measurements": {"summary": "Against measurements on dense films and bulk glasses of oxides and oxynitrides, this method's mean error, and its root-mean-square error in a change, were: density 1% low and 5% (45 cases); Young's modulus 18% low and 21% (29 cases); index 1% high and 3% (34 cases); dielectric constant κ 3% low and 37% (76 cases); Tauc gap 13% low and 23% (31 cases, and 1 with no value). Over amorphous materials of all sorts, they were 1% high and 2% for 50 bond lengths, and 1% high and 13% for 53 coordination numbers. No formation energy or thermal conductivity was compared.", "properties": {"density": {"bar": "met", "least_change_taken_as_resolved": "12%"}, "Young's modulus": {"bar": "missed, with an error in a change of 21% (23% among films), against a bar of 11% and 64% for predicting no change", "least_change_taken_as_resolved": "26%"}, "refractive index": {"bar": "missed, with an error in a change of 4.1% among films, against a bar of 3.5% and 19% for predicting no change", "least_change_taken_as_resolved": "7%"}, "dielectric constant κ": {"bar": "missed, with an error in a change of 37% (45% among films), against a bar of 15% and 90% for predicting no change", "least_change_taken_as_resolved": "57%"}, "Tauc gap": {"bar": "missed, with an error in a change of 23%, against a bar of 9% and 39% for predicting no change", "least_change_taken_as_resolved": "26%"}, "mean bond length": {"bar": "missed, with an error in a change of 2.7% among films, against a bar of 2% and 22% for predicting no change", "least_change_taken_as_resolved": "4%"}, "mean coordination number": {"bar": "missed, with an error in a change of 13% (15% among films), against a bar of 10% and 69% for predicting no change", "least_change_taken_as_resolved": "17%"}}}, "atoms_in_the_cell": {"Al": 12, "Hf": 17, "La": 4, "N": 14, "O": 46, "Y": 6}, "density_g_per_cm3": 6.804, "youngs_modulus_gpa": 104.703, "mean_coordination": 5.41, "mean_bond_length_angstrom": 2.12, "formation_energy_ev_per_atom": -3.093, "static_dielectric_constant": 17.07, "refractive_index": 2.093, "tauc_gap_ev": 4.125, "bulk_modulus_gpa": 102.301, "shear_modulus_gpa": 39.379, "electronic_dielectric_constant": 4.215, "hse06_gap_between_levels_at_gamma_ev": 3.998, "failures": [], "structure_from_the_learned_potential": {"cubic_cell_side_angstrom": 10.972, "positions_angstrom": {"Al": [[3.137, 0.813, 7.725], [9.462, 2.65, 5.694], [3.771, 2.792, 5.145], [10.213, 5.105, 5.625], [1.056, 7.399, 6.809], [1.496, 2.889, 6.461], [8.789, 2.798, 8.9], [2.305, 8.323, 0.473], [8.0, 8.111, 10.0], [8.084, 4.309, 2.257], [0.663, 1.48, 9.344], [4.231, 10.025, 10.591]], "Hf": [[3.173, 8.749, 8.186], [4.747, 4.667, 2.38], [1.098, 10.835, 1.471], [6.042, 6.706, 7.53], [3.414, 5.733, 5.218], [6.646, 6.126, 4.522], [7.707, 10.803, 0.297], [5.933, 1.353, 9.037], [10.164, 2.206, 1.017], [0.442, 7.765, 3.715], [1.588, 5.602, 1.906], [9.244, 8.26, 5.737], [3.719, 3.831, 8.266], [10.724, 9.055, 9.407], [9.168, 10.925, 3.614], [1.17, 2.51, 3.518], [3.568, 6.001, 10.59]], "La": [[2.625, 10.345, 4.469], [6.87, 4.744, 10.311], [0.006, 5.595, 9.391], [6.009, 9.694, 5.783]], "N": [[5.732, 0.095, 10.762], [4.761, 6.317, 3.763], [3.755, 8.201, 10.165], [10.859, 1.041, 3.042], [0.436, 8.541, 5.558], [0.126, 3.387, 5.298], [5.492, 5.194, 6.204], [1.822, 2.069, 8.07], [3.107, 4.478, 1.05], [7.266, 7.506, 6.08], [1.24, 8.053, 8.506], [2.95, 4.026, 6.342], [8.349, 2.708, 1.538], [6.828, 4.301, 3.525]], "O": [[10.852, 0.0, 8.812], [8.91, 4.531, 9.241], [7.356, 8.702, 0.6], [9.523, 8.704, 7.645], [10.357, 2.589, 9.949], [5.313, 2.038, 4.835], [10.845, 6.673, 2.056], [8.405, 1.701, 4.642], [6.918, 3.1, 8.361], [1.74, 6.14, 3.949], [8.534, 10.17, 5.489], [3.02, 7.266, 1.754], [1.328, 9.342, 2.852], [5.213, 2.807, 1.73], [9.619, 8.937, 3.437], [3.183, 10.32, 6.708], [4.854, 5.439, 8.998], [9.867, 0.192, 0.853], [5.044, 8.383, 7.486], [9.313, 2.035, 7.341], [6.611, 0.173, 7.531], [2.353, 4.807, 9.278], [7.124, 6.876, 9.205], [8.656, 4.242, 5.894], [5.331, 5.951, 0.86], [1.551, 6.565, 0.019], [3.315, 3.851, 3.761], [3.489, 10.724, 9.123], [2.455, 1.218, 2.515], [4.512, 1.931, 7.425], [8.461, 9.769, 9.633], [8.263, 5.56, 1.137], [7.964, 1.346, 9.745], [7.567, 10.944, 2.452], [0.474, 3.688, 2.01], [9.632, 7.515, 10.347], [1.366, 1.339, 0.034], [9.738, 6.48, 4.607], [0.093, 5.891, 6.96], [4.588, 2.755, 9.848], [0.803, 9.262, 0.172], [2.318, 1.723, 5.214], [7.083, 7.536, 3.158], [2.838, 7.188, 6.515], [4.662, 9.511, 3.911], [3.097, 10.024, 0.985]], "Y": [[3.419, 2.259, 0.645], [6.65, 3.269, 6.186], [8.819, 7.518, 1.821], [5.114, 8.021, 2.278], [6.635, 1.945, 3.038], [8.785, 10.88, 7.739]]}}, "structure_relaxed_by_dft": {"cubic_cell_side_angstrom": 10.95, "positions_angstrom": {"Al": [[3.166, 0.83, 7.643], [9.381, 2.673, 5.651], [3.697, 2.826, 5.102], [10.135, 5.109, 5.627], [1.048, 7.348, 6.847], [1.445, 2.897, 6.44], [8.745, 2.776, 8.86], [2.32, 8.342, 0.478], [7.984, 8.055, 10.036], [8.09, 4.229, 2.282], [0.659, 1.465, 9.294], [4.226, 10.032, 10.567]], "Hf": [[3.178, 8.751, 8.131], [4.749, 4.661, 2.4], [1.053, 10.837, 1.454], [6.059, 6.619, 7.577], [3.408, 5.738, 5.216], [6.691, 6.008, 4.582], [7.716, 10.763, 0.305], [5.895, 1.311, 9.033], [10.119, 2.224, 0.972], [0.497, 7.85, 3.744], [1.61, 5.65, 1.937], [9.237, 8.221, 5.754], [3.77, 3.878, 8.187], [10.695, 9.016, 9.416], [9.132, 10.923, 3.628], [1.107, 2.561, 3.489], [3.565, 6.011, 10.562]], "La": [[2.88, 10.494, 4.292], [6.857, 4.669, 10.367], [0.003, 5.534, 9.418], [6.033, 9.588, 5.79]], "N": [[5.74, 0.101, 10.771], [4.811, 6.296, 3.792], [3.743, 8.224, 10.129], [10.769, 1.119, 2.967], [0.411, 8.486, 5.612], [0.072, 3.409, 5.265], [5.453, 5.071, 6.26], [1.816, 2.038, 8.014], [3.101, 4.512, 1.041], [7.281, 7.415, 6.131], [1.258, 8.042, 8.522], [2.884, 4.035, 6.308], [8.267, 2.657, 1.45], [6.773, 4.207, 3.495]], "O": [[10.808, 10.935, 8.807], [8.867, 4.506, 9.245], [7.338, 8.656, 0.659], [9.508, 8.663, 7.664], [10.335, 2.593, 9.867], [5.175, 1.966, 4.74], [10.873, 6.728, 2.094], [8.32, 1.696, 4.627], [6.895, 3.066, 8.373], [1.777, 6.201, 3.97], [8.516, 10.127, 5.506], [3.031, 7.318, 1.78], [1.377, 9.452, 2.934], [5.176, 2.819, 1.655], [9.644, 8.958, 3.439], [3.245, 10.31, 6.624], [4.878, 5.424, 9.027], [9.844, 0.193, 0.793], [5.037, 8.282, 7.476], [9.247, 2.038, 7.288], [6.576, 0.198, 7.473], [2.371, 4.811, 9.235], [7.111, 6.813, 9.265], [8.548, 4.259, 5.846], [5.325, 5.963, 0.881], [1.561, 6.572, 0.04], [3.277, 3.904, 3.732], [3.587, 10.754, 9.052], [2.417, 1.286, 2.495], [4.528, 1.98, 7.348], [8.42, 9.703, 9.628], [8.281, 5.51, 1.186], [7.949, 1.3, 9.695], [7.563, 10.887, 2.452], [0.432, 3.732, 1.955], [9.625, 7.473, 10.366], [1.333, 1.351, 0.013], [9.706, 6.469, 4.585], [0.053, 5.854, 6.985], [4.555, 2.735, 9.779], [0.782, 9.223, 0.224], [2.242, 1.759, 5.168], [7.15, 7.444, 3.235], [2.827, 7.153, 6.546], [4.848, 9.548, 3.805], [3.06, 10.075, 0.955]], "Y": [[3.348, 2.323, 0.597], [6.564, 3.074, 6.19], [8.845, 7.476, 1.868], [5.247, 7.97, 2.249], [6.535, 1.872, 2.965], [8.764, 10.841, 7.746]]}}, "run_times": ["melt and quench on the learned potential PET-MAD-S 1.6 (with VASP's single points, to correct its pressure), 6 runs (99 to 101 atoms): 4,751 to 6,464 s each on 4 vCPUs (AMD EPYC, Intel Xeon).", "r²SCAN+rVV10 relaxation in VASP, 6 runs (99 to 101 atoms): 251 to 2,061 s each on 16 vCPUs (AMD EPYC).", "r²SCAN response to a field in VASP, 4 runs (99 to 101 atoms): 1,071 to 5,526 s each on 16 vCPUs (AMD EPYC).", "r²SCAN+rVV10 force constants in VASP, 4 runs (99 to 101 atoms): 692 to 1,296 s each on 16 vCPUs (AMD EPYC, Intel Xeon).", "r²SCAN+rVV10 elastic constants in VASP, 6 runs (99 to 101 atoms): 993 to 2,431 s each on 16 vCPUs (AMD EPYC, Intel Xeon).", "HSE06 levels in VASP, 4 runs (99 to 101 atoms): 151 to 395 s each on 16 vCPUs (AMD EPYC, Intel Xeon).", "r²SCAN optical spectrum in VASP, 4 runs (99 to 101 atoms): 723 to 1,017 s each on 16 vCPUs (AMD EPYC, Intel Xeon)."]}